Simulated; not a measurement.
{"formula": "Mg5Rh2Ag", "space_group": "Pbam", "property": "plasma frequency and Fermi velocity", "method": {"name": "r²SCAN", "program": "The DFT code and BoltzTraP2 26.3.1", "known_error": "In our tests on 28 metals, its plasma frequencies missed the measured ones by 13% in the median and were mostly too high, most of all in the magnets Fe and FeSn, at 1.7 and 2.6 times the measured."}, "notes": ["BoltzTraP2 interpolated the bands from 2340 irreducible k-points. The sums over the Fermi surface are at 300 K, without spin–orbit coupling. The plasma frequency is Drude's, unscreened. All electrons are taken to have one mean free path λ, which isn't calculated. Correlations that make electrons heavier are left out."], "structure": {"cell": {"a": 5.616, "b": 11.031, "c": 4.336}, "sites": [["Mg", "2a", 0, 0, 0], ["Mg", "4g", 0.0952, 0.2612, 0], ["Mg", "4h", 0.1893, 0.6124, 0.5], ["Rh", "4h", 0.1781, 0.8641, 0.5], ["Ag", "2c", 0, 0.5, 0]], "relaxed_in": "r²SCAN", "starting_structure": "a calculated one from the Alexandria database"}, "values": {"plasma_frequency_eV": 4.35, "rms_fermi_velocity_1e5_m_per_s": 5.02, "resistivity_times_mean_free_path_1e-16_ohm_m2": 14.1, "lowest_plasma_frequency_eV": 3.94, "highest_plasma_frequency_eV": 4.74, "resistivity_times_mean_free_path_along_best_axis_1e-16_ohm_m2": 13.0, "resistivity_times_mean_free_path_along_worst_axis_1e-16_ohm_m2": 16.2}, "ground_state": {"method": "r²SCAN", "program": "dft", "energy_above_hull_meV_per_atom": 73, "magnetic_order": "none"}, "notes_on_the_results": {"notes": ["The plasma frequency is 4.74 eV along c, 4.32 along b and 3.94 along a, with a root mean square of 4.35. On their own k-mesh, these sums have 0.48 states per eV and atom at the Fermi level.", "The resistivity times λ is 13.0 × 10⁻¹⁶ Ω m² along c, 13.6 along b and 16.2 along a, with a harmonic mean of 14.1."]}, "run_times": {"this_property": ["r²SCAN single point with band energies, 10 runs (16 atoms, 180 k-points): from 12 s (bands at 360 k-points) to 86 s (bands at 320 k-points) on 16 vCPUs, summing to 6.7 min.", "BoltzTraP2, band interpolation and Boltzmann transport, 5 runs (16 atoms, 8 bands): from 3 s (64 irreducible k-points) to 35 s (2,340 irreducible k-points) on 4 vCPUs (AMD EPYC), summing to 58 s.", "Together these used 1.9 vCPU-hours."]}}